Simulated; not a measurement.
{"material": "amorphous SiO₂/largely crystalline HfO₂ with an oxide layer of 75% Ra and 25% Dy", "family": "dipole layers between amorphous silica and largely crystalline hafnia", "design": {"dopant": "Ra", "codopant": "Dy", "share": 25}, "added_cations_1e14_per_cm2": {"Dy": 1.81, "Ra": 5.44}, "method": "Learned potentials made this structure. NEP89 quenched the two films, and PET-MAD relaxed them, and then, with every mass set to 25 u, melted the middle of the stack at 5000 K, held it at 3200 K for 4.5 ps, cooled it to 1400 K in 9 ps and then to 100 K, and relaxed it. r²SCAN in our DFT code at 500 eV (PAW, Γ point, dipole correction) then relaxed it for up to 12 steps, towards 0.12 eV/Å. Atoms tagged 0 stayed where the potentials put them, and those tagged 2 moved as one body. The undoped stacks' and crystalline oxides' values were calculated beforehand in our DFT code, with the same PAW files. A threshold shift is the vacuum step of a blank, which is the same stack with a layer of HfO₂, less this stack's. The learned potential is poor for open 4f shells, so it melted Y in place of Dy, and only the DFT relaxation tells the two apart. There Dy is trivalent, with its 4f electrons held in the core, so their levels are left out of the gap.", "check_against_measurements": "This method missed its check: for six elements, differences between mean shifts were 0.32 V off, where 0.25 was allowed and predicting no change gives 0.44. That supports a large change's direction, and not its size. The other quantities are unchecked. Measured with Dy alone, in other stacks: about −0.25 V from a 1 nm cap, of which an unknown share reached the interface (Van Elshocht et al., Journal of Vacuum Science and Technology B 27, 209, 2009). No measured shift was compared for Ra.", "limits": "There is no silicon channel, gate metal or fixed charge, and the layer was put at the interface by hand. The potentials have no explicit long-range electrostatics. PET-MAD's energies favour large dipoles more than r²SCAN's do, so it probably exaggerates differences between layers. The slab's free faces can set its gap. The melt's height is fixed by an assumed volume for each oxide, which the added thickness mostly repeats.", "note": "This is one small glass. Its step scatters from glass to glass by 0.6 to 1.2 V, depending on the layer, so only the mean of many is a prediction. A state's shares are as our DFT code divides it among the atoms, and another division would give other shares.", "caution": "Some of these results are doubtful; see the notes after them.", "zero_of_the_shifts": "The blank only adds HfO₂ to HfO₂, which should shift nothing, yet its vacuum step lies 0.26 ± 0.05 V from that of the stack with no layer, for an unknown cause. So the zero of these shifts is unsure by about that much, and those from the blank were mostly more negative than the measured ones.", "threshold_shift_of_all_cells_V": {"mean": -1.025, "standard_error": 0.08, "cells": 124, "mean_from_the_stack_with_no_layer": -0.768}, "r2SCAN": {"vacuum_step_hafnia_less_silica_eV": -0.154, "slab_gap_eV": 4.263, "highest_filled_state_shares": {"Si": 0.0, "O": 0.93, "Hf": 0.03, "Ra": 0.03, "Dy": 0.01}, "lowest_empty_state_shares": {"Si": 0.19, "O": 0.7, "Hf": 0.03, "Ra": 0.07, "Dy": 0.02}, "threshold_shift_V": -1.759, "largest_force_left_eV_per_angstrom": 0.031, "dopants": {"Dy": {"effective_coordination_number": 5.41, "oxygen_bond_angstrom": 2.282, "share_of_its_oxygens_on_Si": 0.3, "share_of_its_oxygens_on_Hf": 0.7}, "Ra": {"effective_coordination_number": 6.28, "oxygen_bond_angstrom": 2.785, "share_of_its_oxygens_on_Si": 0.29, "share_of_its_oxygens_on_Hf": 0.77}}, "Si_O_Si_bridges": 45, "oxygens_on_one_Si": 6, "O_O_bonds": 0}, "structure_from_the_learned_potentials": {"cell_angstrom": [10.5, 10.5, 30.0], "elements": "Si Si O O O O Si Si O Si Si Si O O Si O O O O O Si Si Si O Si Si O O Si Si O Si O O O O O Si Si O O O O O O O O O O O Si O Si O O O Si O O O Si O O O O O O O O Si Si O O O O O O O O Hf Hf O Hf Hf O O Hf O O Hf Hf O O O Hf O O O O O O O Hf O O Hf Hf Hf Hf O O Hf Hf O O O Hf Hf O O O O O O Hf O O Hf Hf O O O O Hf O O Hf O O O Hf O Hf O Ra Ra Dy O Ra Ra Ra Ra O O O O O Dy O O O", "tags": "01010001011101111101010101100000111011110001101110110101101000011001101012222211222222211221121212121111111222211221222111212212121221111122111111111111111111111", "positions_angstrom": [[0.085, 1.847, 6.423], [1.453, 8.618, 9.498], [5.733, 1.923, 9.085], [3.439, 3.645, 12.439], [9.48, 2.924, 5.792], [9.494, 8.159, 6.363], [8.336, 3.964, 6.418], [1.435, 0.343, 11.375], [6.788, 7.422, 6.133], [2.497, 3.387, 11.106], [6.866, 1.407, 10.087], [7.303, 1.704, 12.976], [6.843, 3.628, 5.844], [1.766, 0.434, 15.699], [5.464, 7.135, 11.078], [7.213, 0.07, 12.958], [4.656, 0.168, 12.606], [10.336, 10.394, 11.265], [8.656, 5.58, 6.314], [10.007, 8.387, 13.063], [0.212, 9.227, 6.714], [10.27, 4.646, 11.136], [4.4, 2.756, 8.69], [5.79, 4.669, 13.49], [8.275, 7.118, 6.795], [8.26, 6.956, 10.005], [2.189, 9.909, 10.226], [4.267, 8.167, 5.351], [3.259, 9.254, 6.102], [3.869, 7.798, 8.47], [1.657, 8.867, 5.99], [5.261, 3.991, 6.105], [8.842, 2.128, 13.265], [6.821, 6.412, 10.577], [10.48, 2.984, 15.11], [4.216, 2.88, 5.48], [1.853, 10.484, 12.88], [5.95, 10.01, 11.995], [4.239, 4.933, 13.076], [1.421, 4.632, 11.024], [1.594, 2.156, 5.874], [10.28, 0.24, 6.227], [2.362, 7.375, 8.898], [4.708, 7.845, 9.853], [1.746, 1.946, 11.177], [8.092, 7.309, 8.415], [8.318, 1.523, 9.411], [3.554, 3.397, 9.897], [6.835, 2.244, 11.521], [3.715, 9.208, 7.672], [6.61, 3.935, 14.696], [0.635, 7.961, 10.742], [5.203, 6.975, 6.03], [4.455, 6.152, 11.942], [8.313, 3.641, 7.999], [8.578, 8.367, 10.749], [9.932, 8.803, 11.533], [0.012, 2.103, 8.024], [9.414, 5.88, 10.482], [4.516, 6.73, 7.47], [3.172, 1.799, 6.151], [5.078, 5.465, 5.405], [3.427, 1.845, 7.762], [10.012, 4.438, 12.735], [9.829, 3.384, 10.257], [3.462, 0.288, 5.594], [4.916, 3.97, 7.717], [5.873, 8.363, 12.091], [6.424, 10.393, 10.49], [9.313, 2.744, 8.892], [9.491, 3.486, 13.981], [0.502, 9.185, 8.332], [1.629, 4.362, 17.206], [4.453, 4.301, 22.836], [1.976, 2.545, 24.594], [4.785, 6.05, 24.648], [10.035, 2.543, 24.648], [1.976, 6.048, 24.594], [5.236, 9.53, 17.589], [2.652, 9.41, 16.815], [3.342, 9.547, 23.121], [7.225, 9.549, 24.592], [5.93, 7.796, 24.222], [0.678, 4.293, 24.223], [4.452, 0.798, 22.837], [1.925, 7.798, 22.635], [0.678, 7.794, 24.222], [8.402, 6.043, 20.971], [7.712, 4.528, 18.502], [0.681, 0.794, 24.223], [8.593, 9.546, 23.12], [6.464, 2.323, 14.255], [8.666, 9.695, 21.05], [9.705, 0.795, 22.836], [7.407, 4.237, 20.439], [7.175, 7.794, 22.635], [7.497, 9.658, 15.828], [1.976, 9.546, 24.594], [5.79, 5.455, 20.035], [7.227, 6.049, 24.595], [10.071, 0.446, 17.444], [3.246, 9.454, 20.989], [2.406, 0.737, 20.183], [6.166, 9.379, 20.875], [4.75, 0.642, 19.753], [4.709, 9.101, 19.493], [4.211, 4.257, 20.29], [3.341, 6.05, 23.121], [5.928, 0.796, 24.223], [4.784, 9.547, 24.647], [7.223, 2.546, 24.592], [7.277, 9.07, 17.629], [6.626, 0.91, 20.63], [10.036, 6.044, 24.645], [1.925, 4.297, 22.638], [4.222, 4.055, 18.321], [8.592, 2.544, 23.122], [8.592, 6.045, 23.12], [4.782, 2.55, 24.649], [6.279, 7.681, 19.064], [3.038, 2.627, 20.886], [3.115, 5.93, 20.896], [9.703, 4.292, 22.837], [8.395, 2.502, 20.946], [3.342, 2.549, 23.12], [7.175, 0.796, 22.636], [0.896, 9.586, 20.032], [5.927, 4.298, 24.224], [3.414, 4.596, 16.45], [7.172, 4.298, 22.638], [7.554, 0.43, 18.882], [1.925, 0.799, 22.636], [9.703, 7.796, 22.833], [9.758, 0.06, 19.339], [2.989, 8.223, 18.685], [7.352, 7.064, 16.872], [7.705, 7.976, 20.541], [8.856, 8.546, 18.818], [4.454, 7.799, 22.834], [10.035, 9.544, 24.647], [1.879, 7.773, 20.354], [3.846, 9.504, 15.214], [6.148, 5.804, 17.92], [0.567, 6.611, 19.595], [2.036, 7.73, 13.47], [9.749, 10.359, 14.829], [3.32, 0.937, 14.208], [3.461, 2.679, 15.759], [0.542, 4.146, 20.429], [5.5, 1.761, 17.341], [5.837, 7.845, 14.861], [10.163, 6.454, 17.183], [4.508, 6.305, 16.871], [8.187, 4.321, 14.576], [3.432, 5.433, 14.375], [0.628, 1.645, 19.591], [5.833, 2.873, 20.48], [1.173, 2.028, 17.02], [1.336, 8.164, 16.046], [2.654, 0.575, 18.172], [6.006, 4.266, 16.128]]}, "structure_after_r2SCAN": {"cell_angstrom": [10.5, 10.5, 30.0], "elements": "Si Si O O O O Si Si O Si Si Si O O Si O O O O O Si Si Si O Si Si O O Si Si O Si O O O O O Si Si O O O O O O O O O O O Si O Si O O O Si O O O Si O O O O O O O O Si Si O O O O O O O O Hf Hf O Hf Hf O O Hf O O Hf Hf O O O Hf O O O O O O O Hf O O Hf Hf Hf Hf O O Hf Hf O O O Hf Hf O O O O O O Hf O O Hf Hf O O O O Hf O O Hf O O O Hf O Hf O Ra Ra Dy O Ra Ra Ra Ra O O O O O Dy O O O", "tags": "01010001011101111101010101100000111011110001101110110101101000011001101012222211222222211221121212121111111222211221222111212212121221111122111111111111111111111", "positions_angstrom": [[0.085, 1.847, 6.423], [1.471, 8.639, 9.503], [5.733, 1.923, 9.085], [3.45, 3.745, 12.401], [9.48, 2.924, 5.792], [9.494, 8.159, 6.363], [8.336, 3.964, 6.418], [1.493, 0.379, 11.358], [6.788, 7.422, 6.133], [2.515, 3.433, 11.081], [6.903, 1.4, 10.043], [7.382, 1.716, 12.913], [6.843, 3.628, 5.844], [1.998, 0.535, 15.634], [5.486, 7.202, 11.058], [7.247, 0.091, 12.892], [4.708, 0.355, 12.398], [10.398, 10.414, 11.28], [8.656, 5.58, 6.314], [10.032, 8.381, 13.055], [0.212, 9.227, 6.714], [10.302, 4.675, 11.078], [4.4, 2.756, 8.69], [5.867, 4.727, 13.368], [8.275, 7.118, 6.795], [8.291, 6.992, 10.01], [2.215, 9.952, 10.176], [4.267, 8.167, 5.351], [3.259, 9.254, 6.102], [3.869, 7.798, 8.47], [1.657, 8.867, 5.99], [5.261, 3.991, 6.105], [8.92, 2.149, 13.181], [6.852, 6.469, 10.599], [10.618, 3.018, 14.988], [4.216, 2.88, 5.48], [1.961, 10.54, 12.846], [5.985, 10.076, 11.918], [4.303, 5.013, 13.018], [1.439, 4.657, 10.897], [1.594, 2.156, 5.874], [10.28, 0.24, 6.227], [2.362, 7.375, 8.898], [4.747, 7.888, 9.809], [1.77, 1.991, 11.144], [8.092, 7.309, 8.415], [8.34, 1.498, 9.335], [3.576, 3.427, 9.876], [6.92, 2.258, 11.45], [3.715, 9.208, 7.672], [6.695, 3.987, 14.572], [0.691, 7.985, 10.758], [5.203, 6.975, 6.03], [4.454, 6.223, 11.876], [8.313, 3.641, 7.999], [8.641, 8.401, 10.725], [9.984, 8.821, 11.544], [0.012, 2.103, 8.024], [9.446, 5.902, 10.422], [4.516, 6.73, 7.47], [3.172, 1.799, 6.151], [5.078, 5.465, 5.405], [3.427, 1.845, 7.762], [10.089, 4.471, 12.667], [9.812, 3.397, 10.243], [3.462, 0.288, 5.594], [4.916, 3.97, 7.717], [5.847, 8.438, 12.063], [6.507, 10.372, 10.407], [9.313, 2.744, 8.892], [9.581, 3.5, 13.901], [0.502, 9.185, 8.332], [1.852, 4.451, 17.153], [4.779, 4.442, 22.687], [2.302, 2.686, 24.445], [5.112, 6.192, 24.499], [10.361, 2.684, 24.5], [2.303, 6.189, 24.446], [5.521, 9.643, 17.447], [2.896, 9.508, 16.708], [3.669, 9.688, 22.972], [7.551, 9.69, 24.444], [6.256, 7.938, 24.074], [1.005, 4.434, 24.075], [4.779, 0.94, 22.688], [2.251, 7.939, 22.486], [1.004, 7.935, 24.073], [8.7, 6.178, 20.83], [7.992, 4.676, 18.338], [1.007, 0.935, 24.075], [8.92, 9.687, 22.972], [6.524, 2.375, 14.159], [8.953, 9.853, 20.914], [10.031, 0.936, 22.687], [7.718, 4.368, 20.28], [7.502, 7.935, 22.486], [7.752, 9.794, 15.698], [2.302, 9.687, 24.445], [6.094, 5.572, 19.918], [7.553, 6.19, 24.446], [10.3, 0.615, 17.348], [3.56, 9.598, 20.862], [2.699, 0.881, 20.051], [6.471, 9.514, 20.747], [5.052, 0.77, 19.625], [5.01, 9.239, 19.357], [4.517, 4.378, 20.179], [3.668, 6.191, 22.972], [6.254, 0.938, 24.074], [5.111, 9.688, 24.499], [7.549, 2.687, 24.444], [7.548, 9.21, 17.474], [6.925, 1.033, 20.491], [10.362, 6.185, 24.497], [2.251, 4.438, 22.489], [4.475, 4.168, 18.231], [8.918, 2.685, 22.973], [8.919, 6.186, 22.972], [5.109, 2.691, 24.5], [6.551, 7.795, 18.968], [3.357, 2.748, 20.765], [3.435, 6.091, 20.761], [10.029, 4.434, 22.688], [8.72, 2.625, 20.781], [3.669, 2.69, 22.972], [7.501, 0.937, 22.488], [1.191, 9.753, 19.936], [6.254, 4.439, 24.076], [3.636, 4.689, 16.381], [7.499, 4.439, 22.489], [7.826, 0.564, 18.742], [2.252, 0.94, 22.487], [10.03, 7.937, 22.685], [10.046, 0.228, 19.234], [3.28, 8.375, 18.572], [7.577, 7.181, 16.759], [8.012, 8.114, 20.383], [9.135, 8.686, 18.682], [4.78, 7.94, 22.685], [10.361, 9.685, 24.499], [2.175, 7.919, 20.228], [4.022, 9.57, 15.052], [6.391, 5.942, 17.811], [0.841, 6.804, 19.502], [2.152, 7.836, 13.508], [10.036, 10.507, 14.718], [3.489, 1.021, 14.14], [3.643, 2.799, 15.649], [0.876, 4.324, 20.237], [5.756, 1.864, 17.24], [6.033, 7.877, 14.776], [10.319, 6.509, 17.135], [4.736, 6.424, 16.789], [8.277, 4.335, 14.472], [3.553, 5.554, 14.326], [0.945, 1.801, 19.434], [6.148, 3.009, 20.358], [1.43, 2.137, 16.959], [1.551, 8.276, 16.03], [2.948, 0.698, 18.051], [6.128, 4.364, 16.005]]}, "notes_on_the_results": {"known_limit": "Where our DFT code holds a lanthanide's 4f shell in the core, it uses pslibrary's PAW files with an added f projector. That projector was set by agreement with VASP, so a repeat in VASP isn't wholly independent. "}, "run_times": ["melt and quench of 2 cells with the learned potential PET-MAD, 64 runs (161 atoms): 2,037 to 5,938 s each on 4 vCPUs (AMD EPYC, Intel Xeon).", "r²SCAN relaxation in our DFT code, 127 runs (161 atoms): 320 to 2,757 s each on 16 vCPUs (AMD EPYC, Intel Xeon).", "HSE06 single point in our DFT code, 4 runs (161 atoms): 553 to 1,303 s each on 16 vCPUs (AMD EPYC, Intel Xeon)."]}